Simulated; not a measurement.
{"formula": "Zr4Co3Rh", "space_group": "R-3m", "property": "magnetic ground state among collinear orders", "method": {"name": "r²SCAN", "program": "dft", "known_error": "On metals of V to Ni other than oxides and halides in our tests, it told rightly whether a magnet has a net moment or is an antiferromagnet in 82 of 96, made strong magnets' net moments 14% too large on average, and gave moments to 13 of 22 that have no magnetic order. Its competing phases and elements may have used any of our builds. Put on one zero, their energies agreed within 0.13 meV per atom in nine of ten, but about one magnetic run in fifty ended in another state."}, "notes": ["The moments are spins alone, and a site's is that within a sphere whose radius is about 0.4 of its atom's shortest bond.", "A label such as Zr1 counts that element's sites, in the structure's order.", "The polarisation is averaged over about 0.1 eV.", "Moments that are too large can reverse the polarisation's sign, as they do in iron.", "r²SCAN puts the magnetic metals Cr, Fe and Co too low in energy beside many of their compounds, so one that has been made can seem unstable, most of all where that element is among its competing phases.", "In our tests r²SCAN made most magnetic metals' net moments too large, a few by over half. A weak moment can be several times too large, and even a large one may not be real."], "caution": "Some of these results are doubtful; see the notes after them.", "values": {"magnetic_order": "ferromagnetic", "kind_of_order_is_decided_in_this_method": true, "net_moment_μB_per_formula_unit": 3.87, "magnetisation_T": 0.33, "site_moments_μB": {"Zr1": -0.08, "Zr2": -0.13, "Co1": 1.59, "Co2": 1.58, "Rh": 0.31}, "spin_polarisation_at_fermi_level_percent": 51, "list_of_orders": [{"order": "parallel spins", "energy_meV_per_magnetic_atom": 0}, {"order": "spins opposed in 1/6 of the Co1–Co2 pairs at 3.22 Å and 1/3 of the Co2–Co2 pairs at 4.60 Å", "energy_meV_per_magnetic_atom": 22}, {"order": "spins opposed in none of the Co1–Co2 pairs at 3.22 Å and all of the Co2–Co2 pairs at 4.60 Å", "energy_meV_per_magnetic_atom": 27}, {"order": "spins opposed in all of the Co1–Co2 pairs at 3.22 Å and none of the Co2–Co2 pairs at 4.60 Å", "energy_meV_per_magnetic_atom": 63}]}, "structure": {"cell": {"a": 4.568, "c": 22.427}, "sites": [["Zr", "6c", 0, 0, 0.1233], ["Zr", "6c", 0, 0, 0.3731], ["Co", "3a", 0, 0, 0], ["Co", "6c", 0, 0, 0.2506], ["Rh", "3b", 0, 0, 0.5]], "relaxed_in": "r²SCAN", "starting_structure": "a calculated one from the Alexandria database"}, "ground_state": {"method": "r²SCAN", "program": "dft", "energy_above_hull_meV_per_atom": 18}, "notes_on_the_results": {"notes": ["By their coarse meshes of k-points, the list's energies can be several meV off.", "This is the lowest state found from 13 collinear starts. The list's distances and energies, per Co, are from rougher runs with fewer k-points, on the structure relaxed from parallel spins. With the two compared states relaxed and with the full k-points, the best other state of short period (spins opposed in none of the Co1–Co2 pairs at 3.22 Å and all of Co2–Co2 at 4.60 Å) lies 26 meV per Co higher. An order that turns over less often, as with two layers up and two down, or unevenly, as with one spin in four, lies closer to parallel spins, at +16.8 meV per Co with the full k-points, but isn't counted as the best other state. The list leaves out further states, from +38 up."]}}